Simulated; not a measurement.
{"material": "Hf0.5Zr0.5O2 with Eu on 6.25% of the cation sites and compensating vacancies on 1.56% of the O sites, stress-free", "series": ["Hf0.5Zr0.5O2 with 2 X on cation sites and 1 anion vacancy, in a cell of 32 formula units, stress-free: the element X changes", "Fluorite oxides with 2 Eu on cation sites and 1 anion vacancy, in a cell of 32 formula units, stress-free: the host changes", "Hf0.5Zr0.5O2 with 2n Eu on cation sites and n anion vacancies, in a cell of 32 formula units, stress-free: the number n changes"], "method": "Plane-wave PAW DFT in our DFT code, with static nuclei, in a neutral periodic cell of 32 formula units, Hf15Zr15Eu2O63. Structures were searched with the learned potential PET-MAD, which also proposed the steps, and relaxed on r²SCAN+rVV10's forces at the k-point (¼, ¼, ¼). Values in r²SCAN, PBEsol and LDA are each relaxed again in that functional, on its own lattice, and HSE06's are single points on the r²SCAN+rVV10 structures. Energies, gaps and charges are taken on four k-points that include Γ, after a search for lower electronic states, which also tries spin in the main method, and in the others if the gap is narrow. A gap is between the last filled and the first empty level there, a defect's included. The smooth cutoff is centred at 570 eV, or 510 eV in HSE06. The cell's edges are free and its angles held, but for the monoclinic phase's own. The polar phase's long axis is a, its polar and spacer layers alternate along b, and its polar axis is c. Space groups are those of the pure oxides. Each phase was tested for a plateau by relaxing its atoms further, towards 0.001 eV/Å, and then its cell if they moved, and any fall of over 0.5 meV per formula unit was kept. The cations are in one fixed quasi-random arrangement. The 4f shell of Eu is held in the core. Coordinations are Hoppe's effective ones, with their weighted bond lengths. PET-MAD tried each compensating vacancy or guest anion on each site in turn, separately in each stress-free phase. The search for the tetragonal phase leans against forms in which Hf and Zr lose their eighth bond, and of two searches for a sevenfold phase, one that keeps it whole is preferred to one that half collapses. Two cells' levels are lined up by the mean electrostatic potential at their O atoms. There is no vibrational, surface or interface energy.", "known_errors": ["The checks against measurements give mean differences, for r²SCAN+rVV10 unless another method is named. Our marks were set beforehand. A value's is in brackets, and changes between compositions or stresses have to be within 50% of their size, with 80% going the right way.", "The polar phase's lattice constants, against measured ones of HfO2 with Ce, Y or Zr and of ZrO2: 0.6% off on 16 values (mark 1%). This met our marks.", "The HSE06 gap, against a film of Hf0.5Zr0.5O2: 6% too high on 1 value (mark 10%). This met our marks.", "The tetragonal phase's energy over the monoclinic's at 0 K, against the heats of that change in hot HfO2 and ZrO2: 28% too high on 2 values (mark 30%); the change is 98% off. This missed our marks.", "Whether the dopants with which one lab found a high remanent polarisation (Y, La, Sr, Ba, Nd, Sm and Er) favour polar over monoclinic HfO2, at 6.25%, more than those with a low one (Al, Ga, In, Mg, Co and Ni): 42 of 42 pairs go the right way. This met our marks. The order within either group wasn't tested.", "Which way HfO2's phases move with more Y, Sr, Ba, Mg or Ce, against experiment: 5 of 6 go the right way. This met our marks. The wrong one is Mg's.", "Other dopants weren't checked, nor the effects of vacancies or strain.", "VASP's r²SCAN+rVV10 differs by 6% on 23 energies (of 36 meV per formula unit on average).", "In undoped crystals, on 33 energies (of 47 meV per formula unit on average), the differences from the RPA are 6% for r²SCAN+rVV10, 33% for r²SCAN, 13% for PBEsol, 35% for LDA and 50% for HSE06.", "A doped cell's stress-free phases are searched twice, the second time harder. So a lower form may remain.", "Another quasi-random arrangement of the dopants changed 84 energies between phases by 24% on average, and 28 meV per formula unit at most."], "energy_over_the_polar_phase_meV_per_formula_unit": {"monoclinic (P2₁/c)": {"r²SCAN+rVV10": -22.9, "r²SCAN": -39.7, "PBEsol": -40.6, "LDA": -27.0, "HSE06": -50.1, "methods_agree_on_the_sign": "yes"}, "antipolar orthorhombic (Pbca)": {"r²SCAN+rVV10": -12.0, "r²SCAN": -8.4, "PBEsol": -9.3, "LDA": -11.3, "HSE06": -5.7, "methods_agree_on_the_sign": "yes"}, "tetragonal (P4₂/nmc)": {"r²SCAN+rVV10": 19.0, "r²SCAN": 21.8, "PBEsol": 17.0, "LDA": 3.8, "HSE06": 19.8, "methods_agree_on_the_sign": "yes"}}, "lowest_of_these": {"r²SCAN+rVV10": "monoclinic", "r²SCAN": "monoclinic", "PBEsol": "monoclinic", "LDA": "monoclinic", "HSE06": "monoclinic"}, "r²SCAN+rVV10_over_the_polar_phase_in_two_other_quasi_random_arrangements_searched_once_meV_per_formula_unit": [{"monoclinic": -27.0, "antipolar": -17.9, "tetragonal": 14.9}, {"monoclinic": -25.6, "antipolar": -11.6, "tetragonal": 14.8}], "changes": {"from": "Hf0.5Zr0.5O2, stress-free", "the monoclinic (P2₁/c) phase's energy over the polar phase's, in meV per formula unit": {"r²SCAN+rVV10": 16.0, "r²SCAN": 16.0, "PBEsol": 15.8, "LDA": 17.2, "HSE06": 15.5, "methods_agree_on_the_sign": "yes"}, "the antipolar orthorhombic (Pbca) phase's energy over the polar phase's, in meV per formula unit": {"r²SCAN+rVV10": 4.8, "r²SCAN": 4.6, "PBEsol": 4.7, "LDA": 4.6, "HSE06": 4.8, "methods_agree_on_the_sign": "yes"}, "the tetragonal (P4₂/nmc) phase's energy over the polar phase's, in meV per formula unit": {"r²SCAN+rVV10": -34.9, "r²SCAN": -34.6, "PBEsol": -33.5, "LDA": -35.4, "HSE06": -34.4, "methods_agree_on_the_sign": "yes"}, "the polar phase's gap, in eV": {"r²SCAN+rVV10": -0.81, "r²SCAN": -0.74, "PBEsol": -0.66, "LDA": -0.72, "HSE06": -0.85, "methods_agree_on_the_sign": "yes"}, "the polar phase's last filled and first empty levels, in eV": {"HSE06": [-0.01, -0.86]}}, "phases": {"polar orthorhombic (Pca2₁)": {"search": "PET-MAD relaxed 91 starts, of which 91 kept this phase, and r²SCAN+rVV10 refined 18.", "r²SCAN+rVV10": {"a_b_c_A": [5.271, 5.059, 5.096], "volume_per_cation_site_A3": 33.97, "by_element": {"Eu": {"coordination": 6.4, "bond_A": 2.307, "bader_charge_e": 2.2}, "Hf": {"coordination": 6.7, "bond_A": 2.132, "bader_charge_e": 2.73}, "Zr": {"coordination": 6.6, "bond_A": 2.141, "bader_charge_e": 2.68}, "O": {"coordination": 3.4, "bond_A": 2.141, "bader_charge_e": -1.36}}, "mean_anion_shifts_from_fluorite_A": {"tetragonal_along_a": 0.347, "polar_along_c": 0.275, "antipolar_along_c": 0.272}, "rms_shift_from_the_pure_phase_A": 0.1}, "r²SCAN": {"a_b_c_A": [5.286, 5.072, 5.111]}, "PBEsol": {"a_b_c_A": [5.261, 5.054, 5.089]}, "LDA": {"a_b_c_A": [5.215, 5.016, 5.046]}, "gap_eV": {"r²SCAN+rVV10": 3.77, "r²SCAN": 3.84, "PBEsol": 3.37, "LDA": 3.33, "HSE06": 4.87}, "lowest_sites_found": [{"what": "anion vacancy", "bonded_sites": ["Eu", "Hf", "Zr"], "nearest_dopant_A": 2.0}]}, "monoclinic (P2₁/c)": {"search": "PET-MAD relaxed 91 starts, of which 91 kept this phase, and r²SCAN+rVV10 refined 17.", "r²SCAN+rVV10": {"a_b_c_A": [5.297, 5.138, 5.228], "angles_deg": [90.0, 90.0, 99.0], "volume_per_cation_site_A3": 35.14, "by_element": {"Eu": {"coordination": 6.8, "bond_A": 2.306, "bader_charge_e": 2.21}, "Hf": {"coordination": 6.6, "bond_A": 2.127, "bader_charge_e": 2.72}, "Zr": {"coordination": 6.6, "bond_A": 2.136, "bader_charge_e": 2.67}, "O": {"coordination": 3.4, "bond_A": 2.138, "bader_charge_e": -1.35}}}, "r²SCAN": {"a_b_c_A": [5.334, 5.163, 5.226], "angles_deg": [90.0, 90.0, 99.2]}, "PBEsol": {"a_b_c_A": [5.305, 5.142, 5.214], "angles_deg": [90.0, 90.0, 99.4]}, "LDA": {"a_b_c_A": [5.248, 5.095, 5.181], "angles_deg": [90.0, 90.0, 99.3]}, "gap_eV": {"r²SCAN+rVV10": 3.98, "r²SCAN": 4.01, "PBEsol": 3.53, "LDA": 3.5, "HSE06": 5.08}, "last_filled_and_first_empty_levels'_shifts_from_the_polar_phase_eV": {"HSE06": [0.01, 0.22]}, "lowest_sites_found": [{"what": "anion vacancy", "bonded_sites": ["Hf", "Zr", "Zr"], "nearest_dopant_A": 4.2}]}, "antipolar orthorhombic (Pbca)": {"search": "PET-MAD relaxed 91 starts, of which 91 kept this phase, and r²SCAN+rVV10 refined 18.", "r²SCAN+rVV10": {"a_b_c_A": [5.26, 5.033, 5.099], "volume_per_cation_site_A3": 33.74, "by_element": {"Eu": {"coordination": 6.4, "bond_A": 2.303, "bader_charge_e": 2.2}, "Hf": {"coordination": 6.8, "bond_A": 2.133, "bader_charge_e": 2.73}, "Zr": {"coordination": 6.7, "bond_A": 2.146, "bader_charge_e": 2.69}, "O": {"coordination": 3.4, "bond_A": 2.143, "bader_charge_e": -1.36}}}, "r²SCAN": {"a_b_c_A": [5.269, 5.048, 5.114]}, "PBEsol": {"a_b_c_A": [5.251, 5.028, 5.092]}, "LDA": {"a_b_c_A": [5.211, 4.989, 5.048]}, "gap_eV": {"r²SCAN+rVV10": 3.93, "r²SCAN": 4.0, "PBEsol": 3.51, "LDA": 3.47, "HSE06": 5.03}, "last_filled_and_first_empty_levels'_shifts_from_the_polar_phase_eV": {"HSE06": [-0.08, 0.07]}, "lowest_sites_found": [{"what": "anion vacancy", "bonded_sites": ["Eu", "Hf", "Zr"], "nearest_dopant_A": 2.0}]}, "tetragonal (P4₂/nmc)": {"search": "PET-MAD relaxed 91 starts, of which 91 kept this phase, and r²SCAN+rVV10 refined 18.", "r²SCAN+rVV10": {"a_b_c_A": [5.179, 5.098, 5.104], "volume_per_cation_site_A3": 33.69, "by_element": {"Eu": {"coordination": 7.8, "bond_A": 2.362, "bader_charge_e": 2.23}, "Hf": {"coordination": 6.5, "bond_A": 2.132, "bader_charge_e": 2.73}, "Zr": {"coordination": 6.7, "bond_A": 2.152, "bader_charge_e": 2.69}, "O": {"coordination": 3.4, "bond_A": 2.153, "bader_charge_e": -1.36}}, "rms_shift_from_the_pure_phase_A": 0.19, "share_of_Hf_and_Zr_with_eight_bonds_of_those_that_vacancies_allow": 0.8}, "r²SCAN": {"a_b_c_A": [5.203, 5.117, 5.115]}, "PBEsol": {"a_b_c_A": [5.165, 5.09, 5.097]}, "LDA": {"a_b_c_A": [5.097, 5.045, 5.058]}, "gap_eV": {"r²SCAN+rVV10": 4.63, "r²SCAN": 4.58, "PBEsol": 4.11, "LDA": 4.07, "HSE06": 5.78}, "last_filled_and_first_empty_levels'_shifts_from_the_polar_phase_eV": {"HSE06": [-0.08, 0.84]}, "lowest_sites_found": [{"what": "anion vacancy", "bonded_sites": ["Hf", "Zr", "Zr", "Zr"], "nearest_dopant_A": 4.3}]}, "non-polar orthorhombic (Pbcn)": {"search": "PET-MAD relaxed 91 starts, of which 87 kept this phase, and r²SCAN+rVV10 refined 18.", "not_found": "In r²SCAN+rVV10 it relaxed to a structure nearer to the polar phase. It ended 0.10 Å rms from the pure polar phase, with 0 atoms over 0.7 Å from its sites, and 6% of the way to another variant of it. That end lies at +0.3 meV per formula unit from the polar phase."}}, "r²SCAN+rVV10_structure_of_the_polar_phase": {"cell_A": [[10.542, 0.0, 0.0], [0.0, 10.118, 0.0], [0.0, 0.0, 10.192]], "fractional_positions": {"Eu": "0.0099 0.0038 0.0032; 0.2390 0.5065 0.2546", "Hf": "0.0154 0.0098 0.4991; 0.9805 0.2419 0.7505; 0.0156 0.5098 0.5033; 0.9855 0.7409 0.2508; 0.2641 0.2402 0.5038; 0.2660 0.7442 0.5014; 0.5019 0.2370 0.2594; 0.4854 0.2416 0.7517; 0.5142 0.5104 0.9959; 0.5133 0.5123 0.4960; 0.4848 0.7451 0.2485; 0.7333 0.0091 0.7515; 0.7639 0.2441 0.0005; 0.7669 0.2420 0.5029; 0.7664 0.7379 0.9960", "Zr": "0.9817 0.2455 0.2529; 0.0134 0.5098 0.9999; 0.9826 0.7395 0.7483; 0.2354 0.0128 0.2549; 0.2326 0.0056 0.7443; 0.2604 0.2326 0.9820; 0.2341 0.5085 0.7495; 0.2657 0.7419 0.9980; 0.5161 0.0081 0.0024; 0.5165 0.0067 0.5026; 0.4848 0.7413 0.7493; 0.7404 0.0076 0.2497; 0.7325 0.5125 0.2498; 0.7316 0.5076 0.7471; 0.7662 0.7435 0.4999", "O": "0.1442 0.1561 0.1304; 0.1163 0.1488 0.3776; 0.1305 0.1452 0.6228; 0.1211 0.1507 0.8662; 0.0594 0.4090 0.1791; 0.1750 0.4062 0.4482; 0.0620 0.4128 0.6889; 0.1890 0.4139 0.9450; 0.1269 0.6573 0.1222; 0.1155 0.6477 0.3791; 0.1348 0.6440 0.6242; 0.1160 0.6398 0.8723; 0.0712 0.9135 0.2039; 0.1881 0.9173 0.4403; 0.0640 0.9098 0.6785; 0.1910 0.9052 0.9196; 0.3865 0.1413 0.1264; 0.3716 0.1123 0.3758; 0.3853 0.1094 0.6244; 0.3684 0.1000 0.8722; 0.4148 0.3557 0.4047; 0.3145 0.3365 0.6825; 0.4286 0.3431 0.9268; 0.3893 0.6140 0.1208; 0.3731 0.6205 0.3803; 0.3820 0.6038 0.6248; 0.3671 0.6063 0.8734; 0.3234 0.8529 0.1730; 0.4325 0.8475 0.4258; 0.3194 0.8398 0.6763; 0.4387 0.8399 0.9287; 0.6374 0.1447 0.1286; 0.6213 0.1437 0.3811; 0.6353 0.1455 0.6294; 0.6125 0.1446 0.8788; 0.5476 0.4095 0.1742; 0.6721 0.4039 0.4241; 0.5623 0.4069 0.6721; 0.6779 0.4081 0.9269; 0.6334 0.6447 0.1244; 0.6154 0.6460 0.3740; 0.6308 0.6424 0.6222; 0.6171 0.6445 0.8737; 0.5685 0.9143 0.1828; 0.6842 0.9097 0.4292; 0.5667 0.9104 0.6804; 0.6842 0.9116 0.9316; 0.8781 0.1184 0.1330; 0.8668 0.1068 0.3802; 0.8836 0.1055 0.6256; 0.8571 0.1143 0.8710; 0.8081 0.3469 0.1783; 0.9263 0.3451 0.4316; 0.8150 0.3407 0.6782; 0.9334 0.3383 0.9316; 0.8811 0.6084 0.1240; 0.8658 0.6067 0.3735; 0.8815 0.6053 0.6237; 0.8627 0.5969 0.8733; 0.8234 0.8455 0.1710; 0.9332 0.8410 0.4307; 0.8136 0.8410 0.6792; 0.9279 0.8243 0.9217"}}, "notes_on_the_results": {"doubts": ["Of the Hf and Zr that could have eight bonds in the tetragonal cell, fewer keep them in r²SCAN (50%) than in r²SCAN+rVV10 (80%). So that cell has distorted there, and part of the difference between the functionals is one of structure."]}, "run_times": ["one phase's search with PET-MAD, and its r²SCAN+rVV10 relaxations in our DFT code, 20 runs (95 atoms): 663 to 3,193 s each on 8 vCPUs (AMD EPYC, AMD EPYC 9755, Intel Xeon).", "tighter r²SCAN+rVV10 relaxations of the phases in our DFT code, 12 runs (95 atoms): 68 to 127 s each on 8 vCPUs (AMD EPYC 9755).", "r²SCAN+rVV10 single points in our DFT code, with a search for lower electronic states and Bader charges (95 atoms): 2,107 s on 8 vCPUs (AMD EPYC 9755).", "the phases, bands and saddle relaxed again in r²SCAN, in our DFT code, with steps from PET-MAD (95 atoms): 2,347 s on 8 vCPUs (AMD EPYC 9755).", "tighter r²SCAN relaxations of the phases in our DFT code (95 atoms): 248 s on 8 vCPUs (AMD EPYC 9755).", "r²SCAN single points in our DFT code, with a search for lower electronic states (95 atoms): 802 s on 8 vCPUs (AMD EPYC 9755).", "the phases, bands and saddle relaxed again in PBEsol, in our DFT code, with steps from PET-MAD (95 atoms): 1,319 s on 8 vCPUs (AMD EPYC 9755).", "tighter PBEsol relaxations of the phases in our DFT code (95 atoms): 184 s on 8 vCPUs (AMD EPYC 9755).", "PBEsol single points in our DFT code, with a search for lower electronic states (95 atoms): 444 s on 8 vCPUs (AMD EPYC 9755).", "the phases, bands and saddle relaxed again in LDA, in our DFT code, with steps from PET-MAD (95 atoms): 1,741 s on 8 vCPUs (AMD EPYC 9755).", "tighter LDA relaxations of the phases in our DFT code (95 atoms): 203 s on 8 vCPUs (AMD EPYC 9755).", "LDA single points in our DFT code, with a search for lower electronic states (95 atoms): 590 s on 8 vCPUs (AMD EPYC 9755).", "HSE06 single points in our DFT code, with a search for lower electronic states (95 atoms): 76 s on one H100.", "r²SCAN+rVV10 single points in our DFT code, with a search for lower electronic states, 2 runs (95 atoms): 274 to 298 s each on 8 vCPUs (AMD EPYC 9755)."]}